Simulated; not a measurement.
{"formula": "CrO3", "space_group": "Pnma", "property": "spin–orbit splittings at the band edges", "method": {"name": "r²SCAN with spin–orbit coupling", "program": "dft", "known_error": "In our tests on 11 semiconductors with no atom heavier than tellurium, r²SCAN's split-off energies were typically 5% under the measured ones (in Carrier and Wei, arXiv:cond-mat/0403409), while its gaps are usually too narrow, and its spin splittings have had only one test against measurement (Sakano et al., arXiv:1205.3005)."}, "notes": ["The bands, and so the gap, were made self-consistent with spin–orbit coupling, with no atom moved.", "The crystal has an inversion, which with time reversal keeps every level twofold, so no band's spins are split.", "Coordinates of k are in the reciprocal axes of the conventional cell.", "The remaining notes are on the crystal's structure and ground state.", "The gap in r²SCAN+rVV10 is typically 20 to 30% too narrow, by our tests."], "values": {"r²SCAN_gap_without_the_coupling_eV": 1.57, "r²SCAN_gap_with_the_coupling_eV": 1.57, "valence_top_at": "near k = (0.36, 0, 0.06)", "conduction_bottom_at": "Γ", "valence_spin_splitting_meV": 0, "valence_spin_splitting_coefficient_α_eV_Å": 0, "conduction_spin_splitting_meV": 0, "conduction_spin_splitting_coefficient_α_eV_Å": 0}, "measured": ["Measured on CrO3 (phase not stated): optical gap 2.0 eV (crystalline phase).", "Measured on CrO3 (Ama2): optical gap 2.0 eV.", "Measured on CrO3 (Ama2): optical gap 2.0 eV (crystalline)."], "structure": {"cell": {"a": 5.573, "b": 7.77, "c": 5.006}, "sites": [["Cr", "4c", 0.2366, 0.25, 0.0595], ["O", "4c", 0.0305, 0.25, 0.3165], ["O", "8d", 0.1988, 0.088, 0.8786]], "relaxed_in": "r²SCAN+rVV10", "starting_structure": "a calculated one from the Materials Project"}, "ground_state": {"method": "r²SCAN+rVV10", "program": "dft", "energy_above_hull_meV_per_atom": 64, "magnetic_order": "none"}, "notes_on_the_results": {"notes": ["Without the coupling, neither edge is a threefold level that lies clear of the other bands, so no split-off energy is given.", "The remaining notes are on the crystal's structure and ground state.", "The crystal's relaxation began in space group Pna2_1 with 16 atoms in the primitive cell, and ended within 0.03 Å of the higher symmetry of space group Pnma.", "Another structure of this formula, one from the Materials Project in space group Ama2, lies 21 meV per atom below the crystal."]}, "run_times": {"this_property": ["r²SCAN single point, 2 runs (16 atoms): 11 s (54 k-points) and 29 s (180 k-points) on 4 vCPUs (Intel Xeon).", "r²SCAN single point with band energies (16 atoms, 54 k-points, bands at 72 k-points): 9 s on 16 vCPUs (Intel Xeon).", "r²SCAN single point with band energies (16 atoms, 54 k-points, bands at 15 k-points): 14 s on 4 vCPUs (Intel Xeon).", "r²SCAN+SOC single point with band energies (16 atoms, 54 k-points, with a search for the band edges over many further k-points): 19 s on 16 vCPUs (Intel Xeon).", "Together these used 11 vCPU-minutes."]}}